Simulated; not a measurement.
{"formula": "BN", "space_group": "P6_3/mmc", "property": "point defect", "of": {"defect": "S on N's site"}, "method": {"name": "HSE06 supercell at one k-point, with the atoms relaxed from where r²SCAN+rVV10 left them after a search in PBEsol, and corrected for its size, with r²SCAN+rVV10's changes of energy in a larger supercell of 200 atoms", "program": "VASP 6.6.1, with our DFT code for the band gap and the permittivities, and pydefect 0.10.1 for the correction", "known_error": "Twenty donors' levels were 0.13 eV from measured ones on average, but the eight deeper than 0.1 eV were 0.3 off and the worst 1.2; those tests had no larger supercell and no relaxation in the hybrid."}, "notes": ["Charges from +1 to −1 were calculated, in a supercell of 96 atoms whose images lie 9.9 Å apart. There, at one mean-value k-point, away from Γ, VASP relaxed seven defect structures with PBEsol, and then, with r²SCAN+rVV10, the best at each charge that the defect held. A relaxation stops, often at its first step in the second functional, once it is predicted to gain under 4 meV more in the first or 8 meV in the second, and that gain is counted. One that runs out of steps may have up to 50 meV left. The size correction (after Kumagai and Oba) uses a static permittivity of 3.2 to 6.3 by axis.", "Only the nearest neighbours are listed, so longer bonds may be left out.", "The remaining notes are on the crystal's structure and ground state.", "The gap in r²SCAN+rVV10 is typically 20 to 30% too narrow, by our tests."], "caution": "Some of these results are doubtful; see the notes after them.", "structure": {"cell": {"a": 2.501, "c": 6.526}, "sites": [["B", "2c", "1/3", "2/3", 0.25], ["N", "2d", "1/3", "2/3", 0.75]], "relaxed_in": "r²SCAN+rVV10", "starting_structure": "a measured one from the Crystallography Open Database"}, "values": {"host_band_gap_eV": 5.52, "stable_charges": [1, 0, -1], "transition_levels": [{"charges": "+1/0", "above_valence_band_eV": 3.98, "below_conduction_band_eV": 1.54}, {"charges": "0/-1", "above_valence_band_eV": 4.4, "below_conduction_band_eV": 1.12}], "capture_of_a_carrier": {"charge_before": 0, "captures": "hole", "zero_phonon_line_eV": 3.98, "relaxation_energy_eV": 0.61, "mean_phonon_energy_meV": 94, "huang_rhys_factor": 6.5, "classical_barrier_to_nonradiative_capture_eV": 4.62, "emission_peak_if_radiative_eV": 3.37, "emission_width_at_300_K_eV": 0.58}}, "measured": ["Measured on BN (cubic, F-43m): defect level below the conduction band 0.32 eV (single crystal, for S, donor, activation energy)."], "ground_state": {"method": "r²SCAN+rVV10", "program": "our DFT code", "energy_above_hull_meV_per_atom": 0, "magnetic_order": "none"}, "notes_on_the_results": {"notes": ["VASP then relaxed the perfect cell and three of the defect's structures in HSE06, on the same lattice but without dispersion forces. The perfect cell's atoms hardly moved. The valence-band top is the perfect cell's highest level, moved by r²SCAN's step from its k-point to the true top, and the gap of 5.5 eV is HSE06's by our DFT code.", "With r²SCAN+rVV10, VASP also relaxed the states that are stable or nearly so in a larger supercell, of 200 atoms whose images lie 12.5 Å apart, and corrected them likewise. That changed their energies by −0.01 eV at +1, −0.04 eV at 0 and −0.08 eV at −1. HSE06 wasn't run in that cell, and its energies at those charges are given the same changes.", "As the Fermi level rises through the gap, the defect's charge goes from +1 to 0, then −1. (+1/0) lies 3.98 eV above the valence-band top and 1.54 eV below the conduction-band bottom. (0/−1) lies 4.40 eV above the valence-band top and 1.12 eV below the conduction-band bottom.", "Counting from the valence-band top, the study from r²SCAN+rVV10's energies, in the same gap, has (+1/0) at 3.88 eV; (0/−1) at 4.40 eV.", "At a charge of +1, it has 3 B at 1.79 Å, where N had 3 B at 1.44 Å, and lies 0.8 Å off the site. At a charge of 0, with one unpaired electron and 45% of the atoms' spin on three B, it has 3 B at 1.82 Å, where N had 3 B at 1.44 Å, and lies 1.0 Å off the site. At a charge of −1, it has 4 B at 1.86 to 2.13 Å, where N had 3 B at 1.44 Å, and lies 1.2 Å off the site.", "The defect's own relaxation in HSE06 gained 0.02 eV at +1, 0.02 eV at 0 and 0.01 eV at −1.", "At a charge of 0 the defect can capture a hole from the valence-band top, which frees 3.98 eV. The atoms then move, by 1.4 amu^½ Å in mass-weighted distance, and give 0.61 eV to phonons, so the emission peaks at 3.37 eV. Of that relaxation, 0.13 eV is the correction for the cell's size, mostly for the ions' polarisation beyond it. The motion and its forces are only those within the cell. By the forces that set off that motion, the phonons' mean energy is 94 meV, and so the Huang–Rhys factor is 6.5. That makes the band 0.57 eV wide at half its height in the cold, and 0.58 eV at 300 K. The two states' parabolas cross 4.6 eV up, which is the classical barrier to capture without light. Any error in HSE06's gap passes into these energies. Stiff modes rule the phonons' mean energy, so the Huang–Rhys factor is a lower bound. In our one test, HSE06 put the emission of C in GaN 0.6 eV too low.", "At a charge of −1 at least one starting structure didn't settle, or rearranged the whole cell, and is left out.", "HSE06 often makes so wide a gap too narrow, by a few tenths of an eV or, in the widest, by over 2 eV, so levels may lie further from one edge or both than is given, and one just inside the true gap may be missed."]}, "run_times": {"this_property": ["Our DFT code, r²SCAN single point, 2 runs (4 atoms): 3 s (324 k-points) and 7 s (1,350 k-points) on 4 vCPUs.", "Our DFT code, r²SCAN single point with band energies, 4 runs (4 atoms): from 2 s (720 k-points, bands at 4 k-points) to 4 s (324 k-points, bands at 140 k-points) on 4 vCPUs, summing to 12 s.", "Our DFT code, HSE06 single point with band energies (4 atoms, 192 k-points, bands at 6 k-points): 12 s on 16 vCPUs (AMD EPYC).", "Our DFT code, r²SCAN DFPT Γ-point phonons, permittivity and Born charges with their ground state (4 atoms, 324 k-points, 324-point k-mesh for the density and further k-points of its own for the field's response): 8 s on 4 vCPUs (Intel Xeon 6975P-C).", "pydefect, finite-size charge corrections, 12 runs: 2 to 3 s each on 4 vCPUs, summing to 25 s.", "Its runs, timed or not, include those on the perfect crystal, and the semilocal search for the defect's structures."]}}